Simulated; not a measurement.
{"formula": "Na3PaU2Se6", "space_group": "C2/m", "property": "Bader charges", "method": {"name": "r²SCAN+rVV10, with Bader's analysis of the density", "program": "our DFT code", "known_error": "In our tests on over 100 crystals, our DFT code's and VASP's mean charges of an element differed by 0.01 e in the median, and by about 0.3 e at most, in perchlorates, where our DFT code's match a calculation with all the electrons."}, "notes": ["A Bader charge is not an oxidation state: in a salt it's usually smaller, and in an alloy it also counts how the atoms share the space.", "Our own script averages the atoms' charges, and gives any maximum of the density on a bond between two like atoms of a non-metal or metalloid to those atoms.", "Electrons between the atoms, as in an electride, count as an atom's unless the density has a maximum there.", "The values leave out spin–orbit coupling.", "The remaining notes are on the crystal's structure and ground state.", "Few compounds of Pa have been made, so a missing competing phase is likelier than usual.", "A partly filled 5f shell has several states in r²SCAN, and a calculation can end in one that is up to 0.1 eV per atom above the lowest, with another gap and another ranking of the magnetic orders.", "The ground state's moments on protactinium and uranium are the spins alone, without the orbital moments that spin–orbit coupling brings. The real moments on protactinium and uranium, and their order, may be quite different, or they may vanish.", "r²SCAN puts the filled 5f levels of protactinium and uranium too high and the empty ones too low, which can close a gap.", "r²SCAN+rVV10 can give a metal moments that are too large, or that the real one lacks, and can choose the wrong order."], "structure": {"cell": {"a": 7.149, "b": 12.376, "c": 7.42, "beta": 108.72}, "sites": [["Na", "2a", 0, 0, 0], ["Na", "4g", 0, 0.3322, 0], ["Pa", "2d", 0, 0.5, 0.5], ["U", "4h", 0, 0.1667, 0.5], ["Se", "4i", 0.252, 0, 0.7424], ["Se", "8j", 0.2454, 0.3355, 0.7428]], "relaxed_in": "r²SCAN+rVV10", "starting_structure": "a calculated one from the Alexandria database"}, "values": {"mean_charges_e": {"Na": 0.86, "Pa": 1.93, "U": 1.75, "Se": -1.33}, "mean_basin_volumes_Å3": {"Na": 9.4, "Pa": 22.3, "U": 22.6, "Se": 35.9}}, "ground_state": {"method": "r²SCAN+rVV10", "program": "our DFT code", "energy_above_hull_meV_per_atom": 8, "magnetic_order": "antiferromagnetic"}, "run_times": {"this_property": ["Our DFT code, r²SCAN+rVV10 single point with Bader charges (24 atoms, 144 k-points, spin-polarised): 10 min on 32 vCPUs (Intel Xeon)."]}}